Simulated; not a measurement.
{"material": "amorphous SiO₂/largely crystalline HfO₂ with an oxide layer of 50% Mg and 50% Nb", "family": "dipole layers between amorphous silica and largely crystalline hafnia", "design": {"dopant": "Nb", "codopant": "Mg", "share": 50}, "added_cations_1e14_per_cm2": {"Mg": 3.63, "Nb": 3.63}, "method": "Learned potentials made this structure. NEP89 quenched the two films, and PET-MAD relaxed them, and then, with every mass set to 25 u, melted the middle of the stack at 5000 K, held it at 3200 K for 4.5 ps, cooled it to 1400 K in 9 ps and then to 100 K, and relaxed it. r²SCAN at 500 eV (PAW, Γ point, dipole correction) then relaxed it for up to 12 steps, towards 0.12 eV/Å. Atoms tagged 0 stayed where the potentials put them, and those tagged 2 moved as one body. The undoped stacks' and crystalline oxides' values were calculated beforehand in the DFT code, with the same PAW files. A threshold shift is the vacuum step of a blank, which is the same stack with a layer of HfO₂, less this stack's.", "check_against_measurements": "This method missed its check: for six elements, differences between mean shifts were 0.32 V off, where 0.25 was allowed and predicting no change gives 0.44. That supports a large change's direction, and not its size. The other quantities are unchecked. No measured shift was compared for Nb.", "limits": "There is no silicon channel, gate metal or fixed charge, and the layer was put at the interface by hand. The potentials have no explicit long-range electrostatics. PET-MAD's energies favour large dipoles more than r²SCAN's do, so it probably exaggerates differences between layers. The slab's free faces can set its gap. The melt's height is fixed by an assumed volume for each oxide, which the added thickness mostly repeats.", "note": "This is one small glass. Its step scatters from glass to glass by 0.6 to 1.2 V, depending on the layer, so only the mean of many is a prediction. A state's shares are as the DFT code divides it among the atoms, and another division would give other shares.", "zero_of_the_shifts": "The blank only adds HfO₂ to HfO₂, which should shift nothing, yet its vacuum step lies 0.26 ± 0.05 V from that of the stack with no layer, for an unknown cause. So the zero of these shifts is unsure by about that much, and those from the blank were mostly more negative than the measured ones. This layer's mean shift is negative from the blank and positive from the stack with no layer, so the calculation doesn't show which way it moves a threshold.", "threshold_shift_of_all_cells_V": {"mean": -0.062, "standard_error": 0.082, "cells": 128, "mean_from_the_stack_with_no_layer": 0.203}, "r2SCAN": {"vacuum_step_hafnia_less_silica_eV": -1.879, "slab_gap_eV": 2.729, "highest_filled_state_shares": {"Si": 0.04, "O": 0.94, "Hf": 0.0, "Mg": 0.02, "Nb": 0.0}, "lowest_empty_state_shares": {"Si": 0.0, "O": 0.32, "Hf": 0.03, "Mg": 0.01, "Nb": 0.65}, "threshold_shift_V": 1.028, "largest_force_left_eV_per_angstrom": 0.095, "dopants": {"Mg": {"effective_coordination_number": 4.13, "oxygen_bond_angstrom": 2.033, "share_of_its_oxygens_on_Si": 0.38, "share_of_its_oxygens_on_Hf": 0.38}, "Nb": {"effective_coordination_number": 4.09, "oxygen_bond_angstrom": 1.891, "share_of_its_oxygens_on_Si": 0.12, "share_of_its_oxygens_on_Hf": 0.56}}, "Si_O_Si_bridges": 41, "oxygens_on_one_Si": 14, "O_O_bonds": 0}, "structure_from_the_learned_potentials": {"cell_angstrom": [10.5, 10.5, 29.0], "elements": "Si O Si O O O O O O Si O O O O Si Si O Si O Si O O O O Si O Si Si O O Si O O Si Si Si O O O Si O Si O O O Si Si Si Si O O O O O O O O O O O Si Si O O Si O O Si O O O O O O O Hf Hf O O Hf O O O Hf O O Hf O Hf O O Hf O Hf O O Hf Hf O O Hf O O Hf O O O O Hf Hf Hf O O O O O Hf O Hf O O O O O O O O Hf Hf O O O Hf Hf Hf O O O O O O Hf Hf O O Mg O Nb O Nb O O O Nb O O O Mg Mg O O O Mg O Nb O", "tags": "0001010000110101000111100111100111110110010100100001100100011101111000111121211111212121212121111122121121212222111221222221121112212212122212221111111111111111111111", "positions_angstrom": [[9.522, 5.212, 6.525], [1.116, 10.161, 7.736], [8.882, 2.516, 6.519], [3.9, 10.318, 11.741], [2.77, 6.05, 5.693], [8.404, 2.797, 13.026], [8.828, 3.955, 5.742], [6.67, 3.954, 9.091], [2.35, 8.626, 5.811], [1.227, 9.735, 6.146], [1.316, 5.788, 12.437], [4.726, 5.863, 13.597], [7.623, 1.512, 6.252], [4.58, 8.286, 10.239], [9.323, 7.994, 6.465], [3.216, 4.5, 9.279], [2.025, 3.406, 5.431], [4.542, 7.228, 8.976], [2.175, 1.933, 7.481], [3.783, 1.102, 10.778], [3.174, 3.4, 13.876], [0.738, 1.696, 9.675], [2.671, 2.068, 11.481], [5.944, 7.46, 8.157], [6.15, 8.318, 6.777], [5.33, 1.728, 10.802], [7.738, 7.995, 11.323], [10.102, 7.969, 9.574], [3.069, 0.538, 9.418], [8.635, 5.38, 7.893], [1.447, 2.0, 6.024], [8.646, 1.211, 10.784], [6.5, 6.952, 11.531], [4.993, 9.678, 14.498], [9.296, 1.714, 12.227], [1.332, 2.719, 10.812], [1.71, 0.561, 5.303], [4.187, 3.249, 9.421], [5.109, 8.701, 13.148], [3.375, 7.465, 6.261], [9.518, 6.581, 5.683], [10.408, 1.551, 16.577], [7.717, 8.217, 6.357], [4.072, 5.825, 9.687], [3.365, 7.484, 7.887], [2.111, 4.739, 6.407], [1.323, 7.248, 11.799], [8.258, 4.146, 8.868], [6.875, 0.624, 7.418], [3.033, 4.495, 7.702], [9.944, 7.774, 7.971], [5.763, 3.303, 15.133], [0.124, 2.726, 11.905], [5.924, 9.937, 6.87], [8.842, 2.826, 8.116], [9.922, 9.568, 9.884], [4.935, 7.755, 5.806], [0.576, 4.932, 6.905], [10.242, 9.147, 5.777], [0.995, 7.38, 10.171], [8.509, 10.371, 9.866], [5.679, 2.689, 9.462], [5.98, 1.523, 8.41], [8.887, 7.272, 10.44], [4.108, 8.734, 11.725], [8.912, 4.339, 10.29], [7.396, 9.411, 10.608], [1.67, 0.915, 8.634], [10.326, 1.927, 6.147], [8.086, 10.448, 8.263], [1.863, 4.121, 10.125], [2.831, 7.857, 12.124], [9.684, 0.455, 17.624], [1.023, 0.766, 15.708], [1.39, 4.635, 23.692], [7.675, 0.433, 16.356], [8.395, 6.08, 22.162], [6.593, 2.025, 17.231], [1.936, 3.548, 19.906], [6.632, 5.661, 19.194], [1.344, 6.254, 19.964], [0.973, 8.909, 19.538], [6.638, 2.244, 21.686], [6.44, 1.708, 19.259], [1.383, 2.191, 23.63], [0.264, 8.246, 12.483], [3.138, 3.487, 23.269], [8.288, 0.986, 20.05], [6.64, 3.494, 23.273], [5.517, 5.573, 17.444], [4.893, 9.885, 23.689], [10.043, 0.027, 19.542], [10.137, 7.487, 21.671], [10.094, 7.305, 19.564], [7.087, 7.495, 18.066], [3.718, 0.283, 14.409], [2.474, 9.921, 16.025], [2.953, 9.538, 19.49], [6.643, 10.214, 21.876], [8.396, 9.892, 23.687], [6.513, 9.062, 19.592], [3.143, 4.958, 21.877], [4.847, 5.8, 20.084], [2.931, 5.132, 19.569], [10.139, 10.213, 21.865], [5.126, 0.199, 20.056], [3.138, 2.237, 21.681], [10.04, 6.997, 17.537], [4.893, 0.828, 22.167], [10.143, 8.74, 23.255], [1.39, 0.825, 22.154], [10.132, 2.241, 21.675], [3.207, 4.31, 17.804], [2.159, 8.209, 17.209], [6.733, 3.756, 18.957], [8.391, 2.199, 23.638], [4.893, 6.076, 22.165], [8.466, 6.11, 20.015], [3.144, 8.739, 23.259], [6.653, 7.492, 21.68], [3.146, 7.485, 21.676], [3.145, 10.21, 21.868], [4.887, 4.637, 23.697], [4.637, 8.42, 18.948], [1.954, 5.912, 15.416], [1.392, 7.444, 23.624], [8.785, 8.909, 19.689], [9.68, 9.062, 13.877], [5.184, 3.61, 17.284], [8.402, 7.448, 23.637], [6.642, 4.964, 21.883], [8.059, 8.227, 12.926], [8.391, 0.832, 22.16], [1.392, 6.071, 22.158], [2.443, 2.336, 18.485], [4.886, 2.194, 23.642], [4.537, 2.451, 18.894], [4.898, 7.444, 23.635], [8.392, 4.642, 23.694], [10.142, 4.958, 21.873], [1.499, 0.81, 19.946], [6.648, 8.742, 23.265], [10.138, 3.488, 23.265], [1.394, 9.885, 23.68], [6.217, 0.162, 14.9], [5.214, 7.519, 17.009], [8.58, 9.276, 15.694], [8.257, 6.961, 16.313], [1.132, 8.773, 14.952], [0.961, 7.218, 16.081], [6.624, 7.298, 15.309], [2.878, 0.19, 17.893], [8.138, 5.189, 16.298], [6.352, 6.587, 13.439], [9.704, 7.069, 15.029], [4.37, 8.844, 15.758], [6.866, 10.276, 18.124], [2.761, 5.338, 13.651], [7.838, 3.589, 14.801], [7.632, 5.25, 13.514], [9.014, 1.977, 15.786], [3.656, 2.258, 16.39], [8.973, 4.509, 12.118], [9.62, 0.396, 13.114], [4.249, 2.264, 14.677], [0.708, 2.596, 17.486]]}, "structure_after_r2SCAN": {"cell_angstrom": [10.5, 10.5, 29.0], "elements": "Si O Si O O O O O O Si O O O O Si Si O Si O Si O O O O Si O Si Si O O Si O O Si Si Si O O O Si O Si O O O Si Si Si Si O O O O O O O O O O O Si Si O O Si O O Si O O O O O O O Hf Hf O O Hf O O O Hf O O Hf O Hf O O Hf O Hf O O Hf Hf O O Hf O O Hf O O O O Hf Hf Hf O O O O O Hf O Hf O O O O O O O O Hf Hf O O O Hf Hf Hf O O O O O O Hf Hf O O Mg O Nb O Nb O O O Nb O O O Mg Mg O O O Mg O Nb O", "tags": "0001010000110101000111100111100111110110010100100001100100011101111000111121211111212121212121111122121121212222111221222221121112212212122212221111111111111111111111", "positions_angstrom": [[9.522, 5.212, 6.525], [1.116, 10.161, 7.736], [8.882, 2.516, 6.519], [3.87, 10.303, 11.703], [2.77, 6.05, 5.693], [8.402, 2.77, 12.96], [8.828, 3.955, 5.742], [6.67, 3.954, 9.091], [2.35, 8.626, 5.811], [1.227, 9.735, 6.146], [1.308, 5.76, 12.344], [4.755, 5.823, 13.452], [7.623, 1.512, 6.252], [4.586, 8.317, 10.192], [9.323, 7.994, 6.465], [3.224, 4.504, 9.272], [2.025, 3.406, 5.431], [4.542, 7.228, 8.976], [2.175, 1.933, 7.481], [3.782, 1.095, 10.75], [3.192, 3.393, 13.728], [0.737, 1.694, 9.669], [2.67, 2.053, 11.456], [5.944, 7.46, 8.157], [6.15, 8.318, 6.777], [5.324, 1.73, 10.804], [7.76, 7.955, 11.236], [10.144, 7.973, 9.554], [3.077, 0.533, 9.393], [8.635, 5.38, 7.893], [1.447, 2.0, 6.024], [8.644, 1.21, 10.733], [6.522, 6.91, 11.396], [5.075, 9.652, 14.369], [9.296, 1.694, 12.171], [1.337, 2.72, 10.794], [1.71, 0.561, 5.303], [4.194, 3.251, 9.418], [5.165, 8.668, 13.028], [3.375, 7.465, 6.261], [9.518, 6.581, 5.683], [10.505, 1.522, 16.361], [7.717, 8.217, 6.357], [4.075, 5.829, 9.697], [3.365, 7.484, 7.887], [2.111, 4.739, 6.407], [1.359, 7.22, 11.708], [8.258, 4.146, 8.868], [6.875, 0.624, 7.418], [3.033, 4.495, 7.702], [9.944, 7.774, 7.971], [5.801, 3.295, 14.947], [0.132, 2.723, 11.894], [5.924, 9.937, 6.87], [8.842, 2.826, 8.116], [9.951, 9.568, 9.879], [4.935, 7.755, 5.806], [0.576, 4.932, 6.905], [10.242, 9.147, 5.777], [1.058, 7.373, 10.085], [8.529, 10.356, 9.842], [5.684, 2.69, 9.459], [5.98, 1.523, 8.41], [8.943, 7.246, 10.4], [4.113, 8.728, 11.673], [8.94, 4.327, 10.273], [7.417, 9.387, 10.564], [1.67, 0.915, 8.634], [10.326, 1.927, 6.147], [8.086, 10.448, 8.263], [1.872, 4.116, 10.114], [2.862, 7.815, 12.081], [9.791, 0.405, 17.398], [1.111, 0.734, 15.486], [1.479, 4.577, 23.45], [7.779, 0.403, 16.166], [8.484, 6.022, 21.919], [6.705, 1.991, 17.002], [2.028, 3.497, 19.682], [6.724, 5.604, 18.966], [1.428, 6.202, 19.72], [1.046, 8.87, 19.319], [6.727, 2.186, 21.444], [6.518, 1.661, 19.029], [1.473, 2.133, 23.387], [0.297, 8.236, 12.35], [3.228, 3.429, 23.026], [8.367, 0.92, 19.818], [6.729, 3.436, 23.03], [5.597, 5.535, 17.235], [4.982, 9.827, 23.446], [10.136, -0.014, 19.317], [10.226, 7.429, 21.428], [10.182, 7.258, 19.339], [7.161, 7.467, 17.878], [3.807, 0.252, 14.274], [2.538, 9.869, 15.833], [3.041, 9.476, 19.264], [6.732, 10.156, 21.633], [8.485, 9.834, 23.444], [6.624, 9.023, 19.376], [3.232, 4.9, 21.634], [4.941, 5.744, 19.851], [3.02, 5.078, 19.343], [10.229, 10.155, 21.622], [5.209, 0.146, 19.831], [3.227, 2.179, 21.438], [10.097, 6.958, 17.332], [4.982, 0.77, 21.924], [10.232, 8.683, 23.012], [1.48, 0.767, 21.911], [10.221, 2.183, 21.432], [3.304, 4.269, 17.585], [2.231, 8.162, 17.021], [6.792, 3.702, 18.74], [8.48, 2.141, 23.396], [4.982, 6.018, 21.923], [8.56, 6.055, 19.783], [3.234, 8.681, 23.016], [6.742, 7.434, 21.437], [3.236, 7.427, 21.434], [3.234, 10.152, 21.626], [4.976, 4.579, 23.454], [4.723, 8.375, 18.732], [2.014, 5.845, 15.277], [1.482, 7.386, 23.382], [8.871, 8.864, 19.464], [9.716, 9.012, 13.748], [5.268, 3.574, 17.06], [8.492, 7.39, 23.394], [6.731, 4.906, 21.64], [8.08, 8.167, 12.837], [8.48, 0.774, 21.918], [1.481, 6.013, 21.915], [2.534, 2.283, 18.259], [4.975, 2.136, 23.4], [4.62, 2.384, 18.661], [4.987, 7.387, 23.392], [8.481, 4.584, 23.451], [10.231, 4.9, 21.63], [1.585, 0.762, 19.716], [6.737, 8.684, 23.022], [10.228, 3.43, 23.022], [1.483, 9.827, 23.437], [6.331, 0.1, 14.721], [5.279, 7.48, 16.842], [8.635, 9.173, 15.577], [8.311, 6.943, 16.118], [1.171, 8.727, 14.793], [1.014, 7.16, 15.908], [6.657, 7.271, 15.148], [2.962, 0.142, 17.681], [8.182, 5.162, 16.157], [6.385, 6.535, 13.296], [9.772, 6.997, 14.837], [4.446, 8.816, 15.614], [6.956, 10.237, 17.906], [2.8, 5.322, 13.513], [7.873, 3.578, 14.704], [7.688, 5.231, 13.408], [9.106, 1.95, 15.602], [3.722, 2.226, 16.191], [9.09, 4.479, 12.092], [9.622, 0.361, 13.034], [4.291, 2.254, 14.474], [0.802, 2.568, 17.267]]}, "run_times": ["melt and quench of 2 cells with the learned potential PET-MAD, 64 runs (166 atoms): 3,460 to 5,289 s each on 4 vCPUs (AMD EPYC).", "r²SCAN relaxation, 128 runs (166 atoms): 103 to 1,461 s each on 16 vCPUs (AMD EPYC, Intel Xeon).", "HSE06 single point, 4 runs (166 atoms): 423 to 511 s each on 16 vCPUs (AMD EPYC)."]}